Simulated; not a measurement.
{"formula": "CsBr", "space_group": "Pm-3m", "property": "an insulator's quasiparticle gap, as photoemission measures it", "method": {"name": "a repeat of G₀W₀, starting from the crystal as relaxed in r²SCAN+rVV10", "program": "VASP 6.6.1", "settings": {"start": "r²SCAN"}, "as_run": ["G₀W₀ was repeated only on a coarser k-mesh and with the smaller bases, with no estimate of the repeat's own error. The corrections for finer meshes and for the largest basis are our DFT code's in both results, and are unchecked."], "by_quantity": ["band gap, least direct gap: G₀W₀ from r²SCAN"], "the_first_calculation_in_general": "One step of many-body perturbation theory corrects a starting functional's band edges for screened exchange and correlation. Excitons, phonons and spin–orbit coupling, which usually lower absorption edges, are left out. Started from r²SCAN it averaged 0.1 eV above 24 simple solids' measured gaps, and started from HSE06 0.3, scattering by 0.2. From r²SCAN, shallow filled d levels left gaps too narrow, by 1.4 eV in CuCl and 0.5 in ZnO, probably partly because our basis is incomplete. Our DFT code calculates the quasiparticle levels. Our own scripts extrapolate them in plane waves and k-points, interpolate the corrections onto the crystal's denser bands, and for heavy atoms may estimate spin–orbit coupling from its effect in r²SCAN."}, "notes": ["VASP repeated G₀W₀ from r²SCAN on the ground state's structure, with its own PAW files, on 32 k-points. VASP also repeated the runs that extrapolate the basis, up to a cutoff of 260 eV in the screening, on a coarse mesh. The corrections for finer meshes and higher cutoffs are our DFT code's."], "caution": "Some of these results are doubtful; see the notes after them.", "values": {"band_gap_by_G₀W₀_from_r²SCAN_in_eV": 7.42, "least_direct_gap_by_G₀W₀_from_r²SCAN_in_eV": 7.42, "excess_of_the_least_direct_gap_over_the_band_gap_by_G₀W₀_from_r²SCAN_in_eV": 0}, "structure": {"cell": {"a": 4.261}, "sites": [["Cs", "1a", 0, 0, 0], ["Br", "1b", 0.5, 0.5, 0.5]], "relaxed_in": "r²SCAN+rVV10", "starting_structure": "a measured one from the Crystallography Open Database"}, "notes_on_the_results": {"notes": ["Band gap by G₀W₀: 7.42 eV with VASP's runs in place of those of our DFT code, against 7.39 from our DFT code alone.", "G₀W₀ was repeated only on a coarser k-mesh and with the smaller bases, with no estimate of the repeat's own error. The corrections for finer meshes and for the largest basis are our DFT code's in both results, and are unchecked."]}, "run_times": {"this_calculation": ["VASP, G₀W₀@r²SCAN quasiparticle energies with their ground state, 4 runs (2 atoms): from 38 s (2×2×2 k-mesh, 192 bands, 100 eV screening cutoff) to 2.2 min (2×2×2 k-mesh, 752 bands, 260 eV screening cutoff) on 16 vCPUs (AMD EPYC), summing to 5.6 min."]}}